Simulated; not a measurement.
{"formula": "Mg3Rh2Zn", "space_group": "Cmmm", "property": "Bader charges", "method": {"name": "r²SCAN, with Bader's analysis of the density", "program": "our DFT code", "known_error": "In our tests on over 100 crystals, our DFT code's and VASP's mean charges of an element differed by 0.01 e in the median, and by about 0.3 e at most, in perchlorates, where our DFT code's match a calculation with all the electrons."}, "notes": ["A Bader charge is not an oxidation state: in a salt it's usually smaller, and in an alloy it also counts how the atoms share the space.", "Our own script averages the atoms' charges, and gives any maximum of the density on a bond between two like atoms of a non-metal or metalloid to those atoms.", "Electrons between the atoms, as in an electride, count as an atom's unless the density has a maximum there."], "structure": {"cell": {"a": 4.335, "b": 13.027, "c": 3.252}, "sites": [["Mg", "2a", 0, 0, 0], ["Mg", "4i", 0, 0.3241, 0], ["Rh", "4j", 0, 0.1582, 0.5], ["Zn", "2c", 0.5, 0, 0.5]], "relaxed_in": "r²SCAN", "starting_structure": "a calculated one from the Alexandria database"}, "values": {"mean_charges_e": {"Mg": 1.57, "Rh": -1.93, "Zn": -0.86}, "mean_basin_volumes_Å3": {"Mg": 5.4, "Rh": 27.2, "Zn": 21.2}}, "ground_state": {"method": "r²SCAN", "program": "our DFT code", "energy_above_hull_meV_per_atom": 41, "magnetic_order": "none"}, "run_times": {"this_property": ["Our DFT code, r²SCAN single point with Bader charges (6 atoms, 972 k-points): 16 s on 4 vCPUs (AMD EPYC)."]}}